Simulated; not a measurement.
{"formula": "Y3Si5", "space_group": "Fdd2", "property": "electric field gradients and quadrupole couplings", "method": {"name": "r²SCAN", "program": "dft", "known_error": "In our tests on 74 crystals, 83 quadrupole couplings of various elements lay typically 10% from the measured ones, and within 25% four times in five, though small ones can be far off."}, "notes": ["The gradients are for atoms at rest. Vzz is the tensor's principal value of largest size. A site's number counts its element's sites in the structure's order."], "caution": "Some of these results are doubtful; see the notes after them.", "values": {"sites": {"Y1": {"Vzz_1e21_V_per_m2": 1.54, "asymmetry": 0.95}, "Y2": {"Vzz_1e21_V_per_m2": 1.18, "asymmetry": 0.11}, "Si1": {"Vzz_1e21_V_per_m2": -2.37, "asymmetry": 0.1, "Vzz_axis": "at 89° to its shortest bond (to Si)"}, "Si2": {"Vzz_1e21_V_per_m2": -2.54, "asymmetry": 0.52, "Vzz_axis": "at 87° to its shortest bond (to Si)"}, "Si3": {"Vzz_1e21_V_per_m2": -3.73, "asymmetry": 0.35, "Vzz_axis": "at 90° to its shortest bond (to Si)"}}}, "structure": {"cell": {"a": 5.658, "b": 16.945, "c": 13.466}, "sites": [["Y", "8a", 0, 0, 0], ["Y", "16b", -0.0002, 0.1687, 0.5046], ["Si", "8a", 0, 0, 0.4362], ["Si", "16b", 0.0135, 0.3358, 0.5867], ["Si", "16b", 0.0224, 0.1738, 0.9117]], "relaxed_in": "r²SCAN", "starting_structure": "a calculated one from the Alexandria database"}, "ground_state": {"method": "r²SCAN", "program": "dft", "energy_above_hull_meV_per_atom": 7, "magnetic_order": "none"}, "notes_on_the_results": {"notes": ["By Löwdin's projections, Si1's p orbital along the axis of Vzz holds 1.10 electrons, and the two across it 0.93 each on average; Si2's p orbital along the axis of Vzz holds 1.15 electrons, and the two across it 0.91 each on average; Si3's p orbital along the axis of Vzz holds 1.15 electrons, and the two across it 0.91 each on average. These counts move charge from anions to cations, so they compare only between sites with like neighbours, and to about 0.03 electron. In our tests such counts followed large changes of a gradient, but not always those of about 10%.", "At Y1 and Y2, a coarser mesh of k-points may change the gradient by up to a quarter, or by 0.04 × 10²¹ V/m² where it is small.", "Where the asymmetry is near 1, Vzz's sign and axis say little.", "The remaining notes are on the crystal's structure and ground state.", "The crystal lies 7 meV per atom above another structure of this formula, one from our own calculations in space group P-62c."]}, "run_times": {"this_property": ["r²SCAN single point with electric field gradients, 2 runs (16 atoms): 14 s (324 k-points) and 17 s (648 k-points) on 16 vCPUs (AMD EPYC).", "r²SCAN single point (16 atoms, 324 k-points): 17 s on 16 vCPUs (AMD EPYC).", "Together these used 13 vCPU-minutes."]}}